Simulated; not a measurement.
{"formula": "AgPb2NpS5", "space_group": "Cmc2_1", "property": "Mössbauer parameters", "of": {"nucleus": "237Np"}, "method": {"name": "r²SCAN+rVV10", "program": "dft", "known_error": "In our tests its isomer shifts missed 6 measured ones by 6 mm/s on average, of a range of 92."}, "notes": ["The parameters are for atoms at rest. They are calculated with harder PAW data than usual. Velocities are for the γ ray of 59.54 keV. The coupling is eQVzz, for the ground level's tabulated quadrupole moment Q of +3886 mb (Stone, IAEA, INDC(NDS)-0833, 2021).", "The isomer shift is against NpAl₂, from the density at the nucleus by a straight line that is fitted to the measured shifts of 6 sites. So few sites, of which only one is in a metal, make the known error itself unsure. The one of Np(VI) was missed by 16 mm/s when it was left out of the fit. We haven't compared this nucleus's calculated couplings with measured ones.", "Spin–orbit coupling is left out, which can move the gradients at and beside Pb and Np. In our tests it moved some heavy elements' by next to nothing, and Bi's in Bi₂Se₃ by over half.", "The gradients are those of the magnetic state, whose order, uneven filling of the orbitals or slight distortion can give a site a gradient or an asymmetry that the structure's symmetry forbids.", "The remaining notes are on the crystal's structure and ground state.", "A partly filled 5f shell has several states in r²SCAN, and a calculation can end in one that is up to 0.1 eV per atom above the lowest, with another gap and another ranking of the magnetic orders.", "The ground state's moments on neptunium are the spins alone, without the orbital moments that spin–orbit coupling brings. The real moments on neptunium, and their order, may be quite different, or they may vanish.", "r²SCAN puts the filled 5f levels of neptunium too high and the empty ones too low, so the real gap may be much wider than r²SCAN's.", "r²SCAN+rVV10 can choose the wrong magnetic order, or give one to a crystal that really has none."], "caution": "The crystal's structure or ground state is in some doubt; see the notes after the results.", "values": {"sites": {"Np": {"isomer_shift_mm_per_s": -16, "quadrupole_coupling_mm_per_s": null}}}, "structure": {"cell": {"a": 4.014, "b": 17.003, "c": 12.759}, "sites": [["Ag", "4a", 0, 0.0649, 0], ["Pb", "4a", 0, 0.3871, 0.1466], ["Pb", "4a", 0, 0.4019, 0.7842], ["Np", "4a", 0, 0.2854, 0.4201], ["S", "4a", 0, -0.001, 0.1713], ["S", "4a", 0, 0.1336, 0.441], ["S", "4a", 0, 0.2094, 0.0556], ["S", "4a", 0, 0.2275, 0.7815], ["S", "4a", 0, 0.4328, 0.3814]], "relaxed_in": "r²SCAN+rVV10", "starting_structure": "a calculated one from the Alexandria database"}, "ground_state": {"method": "r²SCAN+rVV10", "program": "dft", "energy_above_hull_meV_per_atom": 70, "magnetic_order": "ferromagnetic", "kind_of_order_is_decided_in_this_method": false}, "notes_on_the_results": {"notes": ["At Np the calculation gives a quadrupole coupling eQVzz of −28.95 mm/s, from Vzz = −14.8 along a and η = 0.52, with Vzz in 10²¹ V/m².", "No quadrupole coupling is given as a value, since the f shell may be partly filled, and this calculation can't be relied on for which of its orbitals are filled.", "No hyperfine field is given, since at Np it usually comes mostly from the 5f electrons' orbital moment, which needs spin–orbit coupling.", "The remaining notes are on the crystal's structure and ground state.", "The magnetic order is undecided, since the lowest states are too close to rank with confidence.", "The gap depends on the order: in r²SCAN+rVV10 and on the same k-points, another state, with opposed spins and no net moment, has a gap that is 0.07 eV wider."]}, "run_times": {"this_property": ["r²SCAN+rVV10 single point with electric field gradients (18 atoms, 120 k-points, spin-polarised, 800 eV cutoff): 7.9 min on 16 vCPUs (Intel Xeon)."]}}